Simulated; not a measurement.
{"formula": "GaTe", "space_group": "C2/m", "property": "the electronic and static permittivities, Born charges and optical vibrations at Γ", "method": {"name": "the dielectric response, starting from the crystal as relaxed in PBEsol", "program": "our DFT code", "run_in": "PBEsol", "as_run": ["Our DFT code calculated the response to a field and the vibrations at Γ by perturbation theory in PBEsol, for the relaxed crystal. The k-mesh may be coarse for the vibrations. It wasn't refined further, since a small error in their forces would change the static permittivity by under 4%."], "by_quantity": ["birefringence: PBEsol, of the electrons alone, at long wavelengths; in size", "refractive index: PBEsol, of the electrons alone, at long wavelengths"], "in_general": "Perturbation theory gives the electronic permittivity and, except in most magnets, the Born charges. Where it can't take the ground state's functional, another stands in. Harmonic vibrations give the ions' part. Against measurements, r²SCAN's electronic permittivity was typically 5% off (HSE06's 2%), at worst 31% high or 66% low, and the top frequency 3%. Across 120 crystals, r²SCAN's static permittivity was typically 4% off below 20, and 21% above. Our DFT code gives the electrons' response and force constants. A repeat uses VASP. Our own scripts take slopes where runs give only forces or Berry phases, impose symmetry and sum rules, find the modes, and apply Gonze and Lee's formulas.", "caveats": ["In our tests r²SCAN's ε∞ was 7% above measurement in GaAs, but 29% in Cu₂O, whose band edge has d states."]}, "caution": "Some of these results are doubtful; see the notes after them.", "values": {"electronic_permittivity": 10.63, "static_permittivity": 12.9, "refractive_index": 3.261, "birefringence": 0.27, "lowest_optical_vibration_at_Γ_in_cm⁻¹": 38, "highest_vibration_at_Γ_without_the_longitudinal_shift_in_cm⁻¹": 278, "highest_vibration_at_Γ_with_the_longitudinal_shift_in_cm⁻¹": 278}, "structure": {"cell": {"a": 17.359, "b": 4.08, "c": 10.443, "beta": 104.29}, "sites": [["Ga", "4i", 0.0632, 0, 0.0831], ["Ga", "4i", 0.2589, 0, 0.6993], ["Ga", "4i", 0.3624, 0, 0.5806], ["Te", "4i", 0.04, 0, 0.3282], ["Te", "4i", 0.3421, 0, 0.3211], ["Te", "4i", 0.3433, 0, 0.949]], "relaxed_in": "PBEsol", "starting_structure": "a measured one from the Crystallography Open Database"}, "notes_on_the_results": {"notes": ["Our DFT code calculated the response to a field and the vibrations at Γ by perturbation theory in PBEsol, for the relaxed crystal. The k-mesh may be coarse for the vibrations. It wasn't refined further, since a small error in their forces would change the static permittivity by under 4%.", "Electronic permittivity ε∞, with the ions held: 11.11 along b, and from 9.52 to 11.26 in the plane of a and c, with a mean of 10.63. Well below the gap and above the vibrations, the mean gives a refractive index of 3.261, and the birefringence is 0.270. Light that passes straight through the layers has indices of 3.333 and 3.354, which differ by 0.020. In PBEsol, whose gaps are usually too narrow, the least direct gap is only 0.89 eV, so the index and the figures that follow from it may be too large. In our tests r²SCAN's ε∞ was 7% above measurement in GaAs, but 29% in Cu₂O, whose band edge has d states.", "Born charges in e, as means over directions: Ga1 +1.71 (principal values +0.93, +2.10 and +2.11), Ga2 +1.74 (principal values +0.74, +2.14 and +2.33), Ga3 +1.71 (principal values +0.75, +2.18 and +2.19), Te1 −1.73 (principal values −2.24, −2.08 and −0.88), Te2 −1.61 (principal values −2.23, −1.86 and −0.74), Te3 −1.82 (principal values −2.46, −2.14 and −0.85).", "Static permittivity, with the ions free and the cell held: 14.1 along b, and from 9.98 to 14.6 in the plane of a and c, with a mean of 12.9. For a field straight across the layers it is 9.98. Of the 2.26 that the ions add to the mean, 0.89 comes from the vibration at 173 cm⁻¹ (kinetic energy 64% Ga and 36% Te), 0.56 from that at 138 cm⁻¹ (53% Te and 47% Ga) and 0.35 from that at 193 cm⁻¹ (71% Ga and 29% Te). The polar vibrations' mean frequency, weighted by what each adds and taken over inverse squares, is 162 cm⁻¹. That leaves out those under 110 cm⁻¹, which together add only 0.10.", "Optical vibrations at Γ, without the longitudinal shift, run from 38 to 278 cm⁻¹, and number 33. The lowest one's kinetic energy is 64% Te and 36% Ga, and the highest one's 93% Ga. With the field that a long polar wave brings, the polar vibrations reach 270 cm⁻¹ at most, so the highest frequency is still the 278 of one that isn't polar."], "on_the_method": {"caveats": ["In PBEsol, whose gaps are usually too narrow, the least direct gap is only 0.89 eV, so the index and the figures that follow from it may be too large."]}}, "run_times": {"this_calculation": ["Our DFT code, PBEsol DFPT Γ-point phonons, permittivity and Born charges with their ground state (12 atoms, 60 k-points, 336-point k-mesh for the field's response in a reduced basis): 18 min on 16 vCPUs (Intel Xeon).", "Our DFT code, PBEsol DFPT permittivity and Born charges with their ground state (12 atoms, 288 k-points, 3,200-point k-mesh for the field's response in a reduced basis): 9.4 min on 32 vCPUs (AMD EPYC).", "Together these used 9.7 vCPU-hours."]}}